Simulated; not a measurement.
{"formula": "Sr2ZnN2", "space_group": "I4/mmm", "property": "point defect", "of": {"defect": "Li on Zn's site"}, "method": {"name": "DD-RSH-CAM supercell at one k-point, with the atoms held where r²SCAN left them after a search in PBEsol, and corrected for its size", "program": "VASP 6.6.1, with our DFT code for the band gap and the permittivities, and pydefect 0.10.1 for the correction", "known_error": "Four deep acceptors' levels were 0.4 to 1.2 eV deeper than measured."}, "notes": ["Charges from +1 to −1 were calculated, in a supercell of 60 atoms whose images lie 10.9 Å apart. There, at one mean-value k-point, away from Γ, VASP relaxed six defect structures with PBEsol, and then, with r²SCAN, the best at each charge that the defect held. A relaxation stops, often at its first step in the second functional, once it is predicted to gain under 4 meV more in the first or 8 meV in the second, and that gain is counted. One that runs out of steps may have up to 50 meV left. The size correction (after Kumagai and Oba) uses a static permittivity of 15.4.", "Only the nearest neighbours are listed, so longer bonds may be left out.", "The remaining notes are on the crystal's structure and ground state.", "The gap in r²SCAN is typically 20 to 30% too narrow, by our tests."], "caution": "Some of these results are doubtful; see the notes after them.", "values": {"host_band_gap_eV": 1.99, "stable_charges": [0, -1], "transition_levels": [{"charges": "0/-1", "above_valence_band_eV": 0.83, "below_conduction_band_eV": 1.16}]}, "structure": {"cell": {"a": 3.853, "c": 12.773}, "sites": [["Sr", "4e", 0, 0, 0.3415], ["Zn", "2a", 0, 0, 0], ["N", "4e", 0, 0, 0.1425]], "relaxed_in": "r²SCAN", "starting_structure": "a measured one from the Crystallography Open Database"}, "ground_state": {"method": "r²SCAN", "program": "our DFT code", "energy_above_hull_meV_per_atom": 0, "magnetic_order": "none"}, "notes_on_the_results": {"notes": ["VASP then ran DD-RSH-CAM on two of the defect's structures and on the perfect cell, with the atoms held. Those are the states that were stable in r²SCAN or might become so, and the hybrid hasn't tested any other charge. The valence-band top is the perfect cell's highest level, moved by r²SCAN's step from its k-point to the true top, and the gap of 2.0 eV is DD-RSH-CAM's by our DFT code. DD-RSH-CAM's share of exact exchange falls from 100% at short range to 18% at long range, which is the inverse of the crystal's electronic permittivity, and is half way between at 0.4 Å.", "As the Fermi level rises through the gap, the defect's charge goes from 0 to −1. (0/−1) lies 0.83 eV above the valence-band top and 1.16 eV below the conduction-band bottom. No positive state was found to be stable in the gap.", "Counting from the valence-band top, the study from r²SCAN's energies, in HSE06's gap of 1.7 eV, has (0/−1) shallow, about 0.063 eV from the valence-band top by a hydrogen-like model.", "At a charge of −1, it has 2 N at 1.91 Å, where Zn had 2 N at 1.82 Å. At a charge of 0, with one unpaired electron and 62% of the atoms' spin on one N, it has 2 N at 1.92 Å, where Zn had 2 N at 1.82 Å.", "At a charge of 0, DD-RSH-CAM leaves a force of 0.9 eV/Å, net of any in the perfect cell, on an atom, so that state might gain up to some tenths of an eV by relaxing."]}, "run_times": {"this_property": ["Our DFT code, r²SCAN DFPT permittivity and Born charges with their ground state (5 atoms, 243 k-points, further k-points of its own for the field's response): 24 s on 4 vCPUs (AMD EPYC).", "Our DFT code, RPA@r²SCAN dielectric matrix at one q-point with its ground state (5 atoms, 9 k-points, 851 empty bands, 150 eV screening cutoff): 10 s on 4 vCPUs (AMD EPYC).", "Our DFT code, DD-RSH-CAM single point (5 atoms, 147 k-points): 19 s on 16 vCPUs (AMD EPYC).", "Our DFT code, DD-RSH-CAM's screened stand-in single point with band energies (5 atoms, 147 k-points, bands at 3 k-points): 32 s on 16 vCPUs (AMD EPYC).", "Our DFT code, r²SCAN single point (5 atoms, 100 k-points): 5 s on 4 vCPUs (AMD EPYC).", "Our DFT code, HSE06 single point with band energies (5 atoms, 147 k-points, bands at 3 k-points): 39 s on 16 vCPUs (AMD EPYC).", "Our DFT code, r²SCAN single point with band energies (5 atoms, 243 k-points, bands at 4 k-points): 7 s on 4 vCPUs (AMD EPYC).", "Our DFT code, r²SCAN DFPT Γ-point phonons, permittivity and Born charges with their ground state (5 atoms, 243 k-points, further k-points of its own for the field's response): 18 s on 16 vCPUs (AMD EPYC).", "pydefect, finite-size charge corrections, 7 runs: 2 to 4 s each on 4 vCPUs, summing to 17 s.", "Its runs, timed or not, include those on the perfect crystal, and the semilocal search for the defect's structures."]}}